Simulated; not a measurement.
{"series": "Reduction of M(V) with 2 × chloride, at a net charge of 0, to M(IV), with no proton", "what_changes": "the element M", "about": "These values are gathered from the members' own records, and the series may have further members that aren't given here. A pair of members is compared in the methods that have both. The methods disagree on it if two put it in opposite orders, each by more than any stated margin, and it's otherwise too close to tell if one is within that margin. Signs are counted likewise. A percentage is null where the mean size is within the margin. Agreement between methods doesn't show that they're right.", "quantities": [{"quantity": "standard potential against the hydrogen electrode, in V, with 12 outer waters", "methods_and_checks": ["Single points in def2-TZVPD and SMD water, with any CCSD(T) in a local approximation (DLPNO) and near its basis limit, on B3LYP-D4's structures and vibrations of the lowest forms that a learned potential proposed, at 25 °C. Any CCSD(T) has ωB97M-V's outer waters. All methods share their arrangements, which scatter by about 6 kJ/mol a solute, so small differences between members may be chance. Against 76 potentials that were measured, or follow from measured constants, ωB97M-V's values with 12 outer waters were 0.20 V off on average (34% of their mean size), with a mean error of +0.12. The other methods' average misses were: PBE0-D3(BJ) 0.19, r²SCAN-D4 0.31, CCSD(T) 0.08 (on 12). Between like-charged cases that differ only in the ion or the ligand, the 104 changes were off by 35% of their measured mean size, and 96% of the 83 of 0.2 V or more had the right sign. Within one oxidation state, the 46 changes were off by 14% of their measured mean size, and 100% of the 35 of 0.2 V or more had the right sign. The check of ωB97M-V, whose marks were 0.3 V, 50% and 85%, was passed."], "members": [{"member": "V", "note": "[VOCl₂(OH)(H₂O)₂] + e⁻ ⇌ [VOCl₂(OH)(H₂O)]⁻ + H₂O. Its record lists a doubt.", "ωB97M-V": 1.17, "PBE0-D3(BJ)": 1.17, "r²SCAN-D4": 0.52}, {"member": "Mo", "note": "[MoOCl₂(OH)(H₂O)₂] + e⁻ ⇌ [MoCl₂(OH)₃(H₂O)]⁻.", "ωB97M-V": -0.18, "PBE0-D3(BJ)": -0.24, "r²SCAN-D4": -0.43}, {"member": "W", "note": "[WOCl₂(OH)(H₂O)₂] + e⁻ ⇌ [WCl₂(OH)₃(H₂O)]⁻.", "ωB97M-V": -0.72, "PBE0-D3(BJ)": -0.8, "r²SCAN-D4": -0.96}], "agreement": {"margin": 0.05, "all methods": {"on_each_member's_sign": {"agree": 3, "disagree": 0}, "on_each_pair's_order": {"agree": 3, "disagree": 0}}, "PBE0-D3(BJ) against ωB97M-V": {"on_each_member's_sign": {"agree": 3, "disagree": 0}, "on_each_pair's_order": {"agree": 3, "disagree": 0}, "mean_difference": -0.0467, "mean_absolute_difference_as_percent_of_the_mean_size": 6.8, "mean_absolute_difference_in_changes_between_members_as_percent_of_their_mean_size": 4.2}, "r²SCAN-D4 against ωB97M-V": {"on_each_member's_sign": {"agree": 3, "disagree": 0}, "on_each_pair's_order": {"agree": 3, "disagree": 0}, "mean_difference": -0.38, "mean_absolute_difference_as_percent_of_the_mean_size": 55.1, "mean_absolute_difference_in_changes_between_members_as_percent_of_their_mean_size": 21.7}}}, {"quantity": "standard potential against the hydrogen electrode, in V, with no outer waters", "methods_and_checks": ["Single points in def2-TZVPD and SMD water, with any CCSD(T) in a local approximation (DLPNO) and near its basis limit, on B3LYP-D4's structures and vibrations of the lowest forms that a learned potential proposed, at 25 °C. Each species' form was chosen by ωB97M-V, allowing for outer waters, and so needn't be its lowest without them, or in another method. Against 76 potentials that were measured, or follow from measured constants, ωB97M-V's values with no outer waters were 0.47 V off on average (83% of their mean size), with a mean error of +0.43. The other methods' average misses were: PBE0-D3(BJ) 0.36, r²SCAN-D4 0.27, LC-ωPBE-D3(BJ) 0.44, CCSD(T) 0.29 (on 12). Between like-charged cases that differ only in the ion or the ligand, the 104 changes were off by 29% of their measured mean size, and 99% of the 83 of 0.2 V or more had the right sign. Within one oxidation state, the 46 changes were off by 18% of their measured mean size, and 100% of the 35 of 0.2 V or more had the right sign. The check of ωB97M-V, whose marks were 0.3 V, 50% and 85%, was missed."], "members": [{"member": "V", "note": "[VOCl₂(OH)(H₂O)₂] + e⁻ ⇌ [VOCl₂(OH)(H₂O)]⁻ + H₂O. Its record lists a doubt.", "ωB97M-V": 1.39, "PBE0-D3(BJ)": 1.11, "r²SCAN-D4": 0.57, "LC-ωPBE-D3(BJ)": 1.28}, {"member": "Mo", "note": "[MoOCl₂(OH)(H₂O)₂] + e⁻ ⇌ [MoCl₂(OH)₃(H₂O)]⁻.", "ωB97M-V": 0.03, "PBE0-D3(BJ)": -0.22, "r²SCAN-D4": -0.39, "LC-ωPBE-D3(BJ)": -0.09}, {"member": "W", "note": "[WOCl₂(OH)(H₂O)₂] + e⁻ ⇌ [WCl₂(OH)₃(H₂O)]⁻.", "ωB97M-V": -0.49, "PBE0-D3(BJ)": -0.71, "r²SCAN-D4": -0.85, "LC-ωPBE-D3(BJ)": -0.6}], "agreement": {"margin": 0.05, "all methods": {"on_each_member's_sign": {"agree": 2, "disagree": 0, "too_close_to_tell": 1}, "on_each_pair's_order": {"agree": 3, "disagree": 0}}, "PBE0-D3(BJ) against ωB97M-V": {"on_each_member's_sign": {"agree": 2, "disagree": 0, "too_close_to_tell": 1}, "on_each_pair's_order": {"agree": 3, "disagree": 0}, "mean_difference": -0.25, "mean_absolute_difference_as_percent_of_the_mean_size": 39.3, "mean_absolute_difference_in_changes_between_members_as_percent_of_their_mean_size": 3.2}, "r²SCAN-D4 against ωB97M-V": {"on_each_member's_sign": {"agree": 2, "disagree": 0, "too_close_to_tell": 1}, "on_each_pair's_order": {"agree": 3, "disagree": 0}, "mean_difference": -0.533, "mean_absolute_difference_as_percent_of_the_mean_size": 83.8, "mean_absolute_difference_in_changes_between_members_as_percent_of_their_mean_size": 24.5}, "LC-ωPBE-D3(BJ) against ωB97M-V": {"on_each_member's_sign": {"agree": 2, "disagree": 0, "too_close_to_tell": 1}, "on_each_pair's_order": {"agree": 3, "disagree": 0}, "mean_difference": -0.113, "mean_absolute_difference_as_percent_of_the_mean_size": 17.8, "mean_absolute_difference_in_changes_between_members_as_percent_of_their_mean_size": 0.5}}}]}